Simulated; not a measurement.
{"formula": "Sr2AlRuO6", "space_group": "Fm-3m", "property": "magnetocrystalline anisotropy and orbital moments", "method": {"name": "r²SCAN with spin–orbit coupling, in the projected form, by second variation", "program": "dft", "known_error": "On insulators with first-row d³ or high-spin d⁵ ions in our tests, it missed the measured anisotropy by up to 0.35 meV per magnetic atom. On eight of those in the DFT code, second variation missed by up to 0.13 meV, which was half of that crystal's measured value, and gave the wrong sign for one with a tiny anisotropy. r²SCAN has no unique form for spins that can tilt. On 60 random magnets with small cells, in the DFT code but with older PAW data and coarser k-meshes, the spin–orbit part in its multicollinear form, which we trust less, differed from the projected form's by a median of 21%, and had the other sign for 6. In the projected form, second variation came within 10% of self-consistent runs for 56 of the 58 of those that had both."}, "notes": ["These values belong to the calculated collinear order, which may well not be the real one, and another order would have others.", "With 4d and 5d ions we have set three insulators against measurements, whose sizes are uncertain by a factor of two or three. For SrRu₂O₆ and NaOsO₃ r²SCAN gave the measured easy axis, but a smaller size, by up to about five times, or fifteen with canting left out. For (NH₄)₂ReF₆, with rubidium standing in for its ammonium, it gave about twice the size that a powder's susceptibility suggests, and the other sign.", "The anisotropy is for 0 K, and includes the dipolar energy. We haven't tested the orbital moments against measurements.", "The remaining notes are on the crystal's structure and ground state.", "r²SCAN can choose the wrong magnetic order, or give one to a crystal that really has none."], "caution": "Some of these results are doubtful; see the notes after them.", "values": {"anisotropy_constant_MJ_per_m3": 0.39, "anisotropy_energy_meV_per_magnetic_atom": 0.28, "easy_axis": "c", "direction_is_clear_of_the_known_error": false, "orbital_moments_μB": {"spins along c": {"Ru": -0.019, "O": 0.004}, "spins along a": {"Ru": -0.017, "O": 0.004}}}, "structure": {"cell": {"a": 7.695}, "sites": [["Sr", "8c", 0.25, 0.25, 0.25], ["Al", "4a", 0, 0, 0], ["Ru", "4b", 0.5, 0.5, 0.5], ["O", "24e", 0.2471, 0, 0]], "relaxed_in": "r²SCAN", "starting_structure": "a calculated one from the Alexandria database"}, "ground_state": {"method": "r²SCAN", "program": "dft", "energy_above_hull_meV_per_atom": 0, "magnetic_order": "antiferromagnetic"}, "notes_on_the_results": {"notes": ["In the calculated order, spins are opposed in 2/3 of the Ru–Ru pairs at 5.44 Å and in none at 7.70 Å. The real crystal's pattern can be another.", "Spin–orbit coupling is added to the collinear state by second variation. In r²SCAN the spin moments within atomic spheres are Ru ±1.49, O ±0.12 μB. Without spin–orbit coupling, and on a rough k-mesh, the gap is about 0.6 eV.", "The easy axis comes out as c. Spins at right angles to it, along a, cost 0.276 meV per magnetic atom more, so K = 0.388 MJ/m³. In our tests on insulators semilocal functionals have missed by as much as this K, so which direction is easiest is in some doubt. The order has less symmetry than the crystal, and this is for the domain whose spins are reversed by the shortest step along [011] and kept by that along [110].", "In meV per magnetic atom, the energy along a less that along c is made of +0.290 from spin–orbit coupling in second variation and −0.014 from the dipolar fields between the atoms (without a sample's shape). Half the change in each element's spin–orbit energy is Sr −0.008, Al +0.000, Ru +0.291, O +0.007. That splits what two elements cause together equally between them, and would add up to the first part if second order were exact.", "Orbital moments are means over a site's atoms, projected on orthogonalised (Löwdin) atomic orbitals, in second variation, and positive where parallel to the atom's spin.", "The dipolar part is summed over the spin density of the run without spin–orbit coupling. It leaves out each atom's field on itself, taking an atom to be all the points that lie nearest to it.", "In its projected form, r²SCAN sees the spin density only along the direction that is being tested, so a tilt of the spins away from that direction has no exchange field.", "The finest k-mesh has 512 points, with a smearing of 0.05 eV. The directions are compared by their free energies at that smearing. The PAW data and the cutoff, of 594 eV, are the defaults of the DFT code.", "The remaining notes are on the crystal's structure and ground state.", "Without a U, the gap in r²SCAN of a compound with moments on an open d shell can be several times too narrow.", "The ground state leaves out spin–orbit coupling, which is strong on Ru, and can change or remove the moments, and with them the order and any gap."]}, "run_times": {"this_property": ["r²SCAN single point (20 atoms, 64 k-points, spin-polarised): 16 s on 4 vCPUs (Intel Xeon).", "NumPy and SciPy, dipolar sum over the spin density: 10 s on 4 vCPUs (Intel Xeon).", "r²SCAN single point with force-theorem magnetic anisotropy, continued from the converged state, 2 runs (20 atoms, 64 k-points, spin-polarised): 49 s and 1.8 min (512-point k-mesh for the non-self-consistent bands) on 4 vCPUs (Intel Xeon).", "Together these used 12 vCPU-minutes."]}}